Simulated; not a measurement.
{"formula": "Mn2SnF6", "space_group": "C2/m", "property": "electric field gradients and quadrupole couplings", "method": {"name": "r²SCAN+U (U = 1.7 eV on Mn)", "program": "dft", "known_error": "In our tests on 74 crystals, none a known magnet or with a U, 83 quadrupole couplings lay typically 10% from the measured ones, but small ones can be far off, and in four salts with nearly degenerate d orbitals Fe's Mössbauer splittings were mostly 1.6 to 3 times too large."}, "notes": ["The gradients are for atoms at rest. Vzz is the tensor's principal value of largest size. A coupling is the size of eQVzz/h, for the isotope's tabulated quadrupole moment Q (Stone, IAEA, INDC(NDS)-0833, 2021). A site's number counts its element's sites in the structure's order.", "Spin–orbit coupling is left out, which can move the gradients at and beside Sn. In our tests it moved some heavy elements' by next to nothing, and Bi's in Bi₂Se₃ by over half.", "The gradients are those of the magnetic state, whose order, uneven filling of the orbitals or slight distortion can give a site a gradient or an asymmetry that the structure's symmetry forbids. Where it makes a site's atoms differ, the largest is given. An NQR line leaves out the hyperfine field of that order, which would split it.", "The remaining notes are on the crystal's structure and ground state.", "In our tests on five chlorides and bromides, the gap in r²SCAN with a U was up to 1.5 eV too narrow. We have tested no fluoride, whose gap may be several eV too narrow.", "r²SCAN+U can choose the wrong magnetic order, or give one to a crystal that really has none."], "caution": "Some of these results are doubtful; see the notes after them.", "values": {"sites": {"Mn": {"Vzz_1e21_V_per_m2": -1.58, "asymmetry": 0.75, "Vzz_axis": "towards a neighbouring F", "isotope": "55Mn", "quadrupole_coupling_size_MHz": 12.6, "highest_NQR_line_MHz": 3.47}, "Sn": {"Vzz_1e21_V_per_m2": 6.29, "asymmetry": 0.38}, "F1": {"Vzz_1e21_V_per_m2": -5.0, "asymmetry": 0.38}, "F2": {"Vzz_1e21_V_per_m2": -4.23, "asymmetry": 0.94}, "F3": {"Vzz_1e21_V_per_m2": -3.85, "asymmetry": 0.25}}}, "structure": {"cell": {"a": 10.72, "b": 4.071, "c": 7.419, "beta": 118.6}, "sites": [["Mn", "4i", 0.1752, 0, 0.6052], ["Sn", "2a", 0, 0, 0], ["F", "4i", 0.0141, 0, 0.6881], ["F", "4i", 0.2821, 0, 0.4108], ["F", "4i", 0.352, 0, 0.8933]], "relaxed_in": "r²SCAN+U (U = 1.7 eV on Mn)", "starting_structure": "a calculated one from the Alexandria database"}, "ground_state": {"method": "r²SCAN+U", "program": "dft", "energy_above_hull_meV_per_atom": 75, "magnetic_order": "antiferromagnetic"}, "notes_on_the_results": {"notes": ["By Löwdin's projections, Mn's d orbitals hold 5.19 electrons, and dxy + dx²−y² − (dxz + dyz)/2 − dz² is −0.01, with z along the axis of Vzz. These counts move charge from anions to cations, so they compare only between sites with like neighbours, and to about 0.03 electron. A positive imbalance makes Vzz more positive, but uneven p orbitals, which aren't counted, often outweigh it.", "Where the asymmetry is near 1, Vzz's sign and axis say little."]}, "run_times": {"this_property": ["r²SCAN+U single point with electric field gradients (18 atoms, 144 k-points, spin-polarised): 38 s on 16 vCPUs (AMD EPYC).", "r²SCAN+U single point (18 atoms, 144 k-points, spin-polarised): 39 s on 16 vCPUs (AMD EPYC).", "Together these used 21 vCPU-minutes."]}}